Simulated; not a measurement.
{"formula": "SnGe3Te4", "space_group": "R3m", "property": "core-level binding energy in X-ray photoemission", "of": {"line": "Te 3d5/2"}, "method": {"name": "HSE06 without the valence electrons' spin–orbit coupling, with a core electron taken out of one atom in a supercell of 32 atoms, and the valence electrons relaxed (ΔSCF)", "program": "our DFT code", "known_error": "In our tests without moments, this calculation in HSE06 put 15 measured lines of elements past Ti too low by 0.4 to 2.8 eV, so only differences between one element's crystals should be set against measurements."}, "notes": ["Counted from the valence band's top, an energy tells as much of that top as of the atom's charge, and a spectrum that is counted from the Fermi level would lie higher.", "If the valence band's top is mainly of the p states of Te, spin–orbit coupling would raise it, and the energy with it, by tenths of an eV.", "The energies are the calculation's own, with no measured line to set their scale. In the supercell, our DFT code's search for a lower state of the electrons was off. Satellites, vibrations and surfaces are left out.", "The remaining notes are on the crystal's structure and ground state.", "The ground state's two gaps alone don't show whether spin–orbit coupling has inverted the bands."], "caution": "Some of these results are doubtful; see the notes after them.", "values": {"binding_energy_from_the_valence_band_top_eV": null, "range_over_the_sites_eV": 0.02, "counted_from": "the valence band's top"}, "structure": {"cell": {"a": 8.494, "c": 11.069}, "sites": [["Sn", "3a", 0, 0, 0], ["Ge", "9b", 0.1666, 0.8334, 0.315], ["Te", "3a", 0, 0, 0.5189], ["Te", "9b", 0.1694, 0.8306, 0.8517]], "relaxed_in": "r²SCAN+rVV10", "starting_structure": "an ordered model of a disordered alloy, made by putting other elements into a structure from the Materials Project or the Crystallography Open Database and relaxing it with the learned potential PET-OMat"}, "ground_state": {"method": "r²SCAN+rVV10", "program": "our DFT code", "energy_above_hull_meV_per_atom": 38, "magnetic_order": "none"}, "repeats": [{"of": "a core-hole calculation", "report": ["Where the record gives no value, any figure that this repeat has for it isn't a value either.", "By VASP in HSE06, with a hole in the same supercell, the binding energies of Te 3d5/2 are Te1 569.96 eV and Te2 569.94 eV. VASP gives no absolute energies, so one constant is added to its own, which makes the codes agree for a small cell of CdTe. That constant, and any corrections for the k-points and the hole's images, aren't checked."], "run_times": {"this_calculation": ["Our DFT code, HSE06 ΔSCF core-level binding energy from a ground state and a spin-polarised core-hole run (8 atoms, 2×2×2 k-mesh): 44 s on 16 vCPUs (AMD EPYC)."]}}], "notes_on_the_results": {"notes": ["The hole leaves the supercell charged, and the permittivity with which that is corrected for couldn't be calculated. So the energies are too low, by up to about 1.5 eV in a supercell of the usual size, and aren't counted as this crystal's values. The range over the sites needs no such correction.", "These are the figures that aren't counted. Te1 570.00 eV and Te2 570.02 eV. Their mean over the atoms is 570.02 eV. The same calculation in plain r²SCAN gives a mean of 572.79 eV. Part of that difference is the core's own, and alike in all of the element's crystals.", "The remaining notes are on the crystal's structure and ground state.", "In r²SCAN+rVV10, a gap as narrow as this crystal's is often half the real one, or less."]}, "run_times": {"this_property": ["Our DFT code, HSE06 single point (8 atoms, 32 k-points): 14 s on 16 vCPUs (AMD EPYC).", "Our DFT code, HSE06 ΔSCF core-level binding energy from a ground state and a spin-polarised core-hole run, 2 runs (32 atoms, 2×2×2 k-mesh): 7.8 to 18 min each on 32 vCPUs (AMD EPYC).", "Our DFT code, r²SCAN+rVV10 single point (8 atoms, 32 k-points): 7 s on 4 vCPUs (AMD EPYC).", "Our DFT code, r²SCAN single point (8 atoms, 32 k-points): 6 s on 4 vCPUs (AMD EPYC).", "Our DFT code, r²SCAN ΔSCF core-level binding energy from a ground state and a spin-polarised core-hole run, 2 runs (32 atoms, 2×2×2 k-mesh): 33 s each on 16 vCPUs (AMD EPYC).", "Together these used 14 vCPU-hours."]}}